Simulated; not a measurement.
{"formula": "ScSnF7", "space_group": "P2_1/c", "property": "lattice thermal conductivity", "of": {"temperature_K": 600}, "method": {"name": "the phonons' Boltzmann equation with three-phonon, four-phonon and isotope scattering, and wave-like tunnelling between branches, on forces from r²SCAN", "program": "The DFT code, phono3py 4.13 and FourPhonon 1.3, with our own scripts for the force constants", "known_error": "In our tests near 300 K, some in PBEsol, crystals that were too anharmonic for this method or had imaginary modes came out at 0.3 to 4 times the measured value."}, "notes": ["The crystal is taken as perfectly ordered, and any mixing of its elements on one kind of site, as in a solid solution, would usually lower the conductivity, and greatly if their masses differ widely.", "An element's sites are numbered in the order in which the structure lists them.", "Wavevectors q are in the reciprocal axes of the conventional cell.", "The values leave out spin–orbit coupling.", "The remaining notes are on the crystal's structure and ground state.", "The gap of a halide in r²SCAN is typically 25 to 35% too narrow, by our tests."], "caution": "Some of these results are doubtful; see the notes after them.", "values": {"conductivity_W_per_m_K": null}, "structure": {"cell": {"a": 8.481, "b": 5.375, "c": 11.512, "beta": 116.64}, "sites": [["Sc", "4e", 0.1828, 0.2412, 0.266], ["Sn", "4e", 0.2701, 0.7391, 0.0436], ["F", "4e", 0.0129, 0.7471, 0.9451], ["F", "4e", 0.0255, 0.5753, 0.7352], ["F", "4e", 0.254, 0.5302, 0.1801], ["F", "4e", 0.2731, 0.0211, 0.1539], ["F", "4e", 0.2647, 0.0735, 0.4502], ["F", "4e", 0.2942, 0.546, 0.4152], ["F", "4e", 0.4732, 0.2148, 0.3615]], "relaxed_in": "r²SCAN", "starting_structure": "a guess, made by putting other elements into another crystal's structure, and relaxing or resizing it with learned potentials"}, "ground_state": {"method": "r²SCAN", "program": "dft", "energy_above_hull_meV_per_atom": 0, "magnetic_order": "none"}, "notes_on_the_results": {"notes": ["The conductivity isn't settled, since at 600 K the calculated widths of its phonons are on average 8.6% of their frequencies, and we trust this perturbation theory only up to 8%. The fitted force constants give no imaginary phonon.", "The solution itself came to 1.45 W/(m K), as a mean over directions. That and the figures below may be far off, and count as no values. In our tests, crystals that were too anharmonic mostly came out at 0.4 to 0.9 times their measured conductivities, but CuI at 4 times. The force constants were fitted to the forces in 70 randomly displaced supercells, with Born charges found by perturbation theory with r²SCAN.", "By direction, the solution came to 1.38 W/(m K) along a, 1.48 along b and 1.48 along c.", "The heat capacity is 3.01 MJ/(m³ K). In displacements as large as classical thermal motion's, the cubic forces are 24% of the harmonic ones. The strongest bonds set that figure, which says little of a loosely held atom. Over all the modes, most of which carry little heat, the phonons' widths are on average 8.6% of their frequencies. Four-phonon collisions make 21% of the scattering of those that carry the heat.", "Half of the heat is carried by phonons below 55 cm⁻¹, and nine tenths below 294, in a spectrum that reaches 668. Half is carried by free paths of over 3.4 nm, in modes that hold 0.68% of the heat capacity. Half is carried by phonons that are faster than 2.7 km/s, and half by those that live longer than 1.2 ps. These medians follow whichever modes still carry the heat, so more scattering can raise them.", "By frequency, in steps of 100 cm⁻¹ from zero, the shares of the heat are 69, 15, 6, 3, 2 and 3%, with 2% above 600. By branch, counted from the lowest at each wavevector, the first 6 carry 27, 22, 9, 2, 2 and 2%, and the other 102 together 36%.", "These are the 8 modes with the largest shares of the heat on this mesh of 135 wavevectors, each with its number of equivalent wavevectors, its frequency, speed and lifetime, and their joint share: branch 1 at q = (1/5, 1/9, 0), ×4, 34 cm⁻¹, 3.8 km/s, 4.3 ps, 4.6%; branch 1 at q = (0, 1/9, 0), ×2, 20 cm⁻¹, 2.9 km/s, 14 ps, 3.9%; branch 2 at q = (1/5, 0, 0), ×2, 25 cm⁻¹, 2.7 km/s, 11 ps, 3.7%; branch 2 at q = (1/5, 1/9, 0), ×4, 39 cm⁻¹, 4.0 km/s, 3.0 ps, 3.4%; branch 2 at q = (0, 1/9, 0), ×2, 29 cm⁻¹, 4.1 km/s, 5.0 ps, 2.8%; branch 1 at q = (1/5, 1/9, −1/3), ×4, 33 cm⁻¹, 2.8 km/s, 4.0 ps, 2.6%; branch 1 at q = (1/5, 0, 0), ×2, 23 cm⁻¹, 2.7 km/s, 7.5 ps, 2.4%; branch 2 at q = (1/5, 1/9, −1/3), ×4, 34 cm⁻¹, 2.9 km/s, 3.4 ps, 2.3%. The modes nearest Γ also stand for the longer waves that the mesh misses, so their shares, and those of the lowest frequencies, depend on the mesh. The four-phonon rates are sampled at random, so the lifetime and share of a mode that is scattered mostly that way can be far off.", "It would be 11% higher without four-phonon scattering, the same with one isotope of each element, and the same by relaxation times, which treat every collision as resisting the flow. Tunnelling between modes gives 62% of it, or 0.90 W/(m K), which is left out of the shares of the heat above. Our own correction for the longest sound waves, which phono3py's mesh samples poorly, gives 6% of the conductivity. In grains of 100 nm, whose walls scatter every phonon, it is 1.40 W/(m K), or 97% as much. That includes 0.90 W/(m K) of tunnelling, which was calculated again with the walls' scattering added to the modes' widths. Of the heat in those grains, tunnelling aside, half is carried below 57 cm⁻¹ and nine tenths below 318, and the lowest three branches carry 55%. With tunnelling, the conductivity within such a grain is 1.33 W/(m K) along a, 1.43 along b and 1.45 along c. Tunnelling isn't calculated again for the mean values without four-phonon scattering and with one isotope of each element, but is held at 0.90 W/(m K).", "By the fitted force constants, the lowest optical mode at Γ is 62 cm⁻¹, with 89% of its kinetic energy on F (35% on F5 and 26% on F7); and the lowest mode of the waves that double the cell, at q = (1/2, 0, 0), is 49 cm⁻¹, moving the atoms mostly along b, with 44% of its kinetic energy on F, 40% on Sn and 16% on Sc. A mode can be low because its atoms are heavy, so these shares needn't show which atom is held most loosely.", "At 600 K its phonons are strongly damped. Heat then also shifts their frequencies, which is left out, and can change the value by a third or more.", "A separate calculation of its harmonic spectrum, by frozen waves, found no imaginary mode at its own wavevectors."]}, "run_times": {"this_property": ["Drawing of randomly displaced supercells: 4 s on 4 vCPUs (AMD EPYC).", "r²SCAN single point, 74 runs: from 9 s (180 atoms, 1 k-point) to 59 s (180 atoms, 6 k-points) on 16 vCPUs, summing to 28 min.", "r²SCAN DFPT permittivity and Born charges with their ground state (36 atoms, 24 k-points, further k-points of its own for the field's response): 22 s on 16 vCPUs (AMD EPYC).", "phono3py and FourPhonon, phonon Boltzmann transport with three-phonon scattering and randomly sampled four-phonon processes, after a fit of force constants to given forces (36 atoms, 135 three-phonon q-points): 15 min on 16 vCPUs (AMD EPYC).", "Together these used 12 vCPU-hours."]}}